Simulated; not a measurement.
{"formula": "Y2Co12P7", "space_group": "P-6", "property": "surface energy and work function", "of": {"face": "(1 0 -1 0)", "terminations": ["CoP, with Co at 0.17 Å beneath it as cut", "Co, with P at 0.21 Å and Y at 0.46 Å beneath it as cut"]}, "method": {"name": "r²SCAN on a slab", "program": "dft", "known_error": "In our r²SCAN tests on four faces of Fe and Ni, work functions were 0.25 to 1.0 eV too low, and Fe's mean surface energy matched measurement; other magnets' are untested."}, "notes": ["The slab was started in the crystal's magnetic order, and no other was tried at the face.", "The surface stress is rough: in our test on one face of a metal, it went from 0.8 to 1.9 N/m with the mesh and the thickness.", "The moments are sizes, for each element's outermost atoms, however deep those lie. Each is within a sphere whose radius is about 0.4 of its atom's shortest bond, so a change in that bond at the face changes the value by that alone.", "The cut breaks 21.6 Co–Co (2.62 to 2.76 Å), 18.5 Co–P (2.11 to 2.57 Å), 9.3 Y–Co (2.93 to 3.06 Å) and 6.2 Y–P (2.81 Å) bonds per nm², for the two new faces together.", "The slab's two sides differ, so its energy and stress are their means, and any pair of numbers is in the order of the terminations.", "The slab is bare and stoichiometric. A learned potential (PET-OMat) chose its cut and starting positions, from which r²SCAN relaxed it, with its middle held. A reconstruction may have been missed, and no other thickness was tried.", "The remaining notes are on the crystal's structure and ground state.", "r²SCAN can give a metal moments that are too large, or that the real one lacks, and can choose the wrong order."], "structure": {"cell": {"a": 8.904, "c": 3.633}, "sites": [["Y", "1a", 0, 0, 0], ["Y", "1d", "1/3", "2/3", 0.5], ["Co", "3j", 0.0943, 0.393, 0], ["Co", "3j", 0.3933, 0.2144, 0], ["Co", "3k", 0.05, 0.7652, 0.5], ["Co", "3k", 0.5474, 0.1214, 0.5], ["P", "1e", "2/3", "1/3", 0], ["P", "3j", 0.0779, 0.6346, 0], ["P", "3k", 0.2632, 0.0421, 0.5]], "relaxed_in": "r²SCAN", "starting_structure": "a calculated one from the Materials Cloud three-dimensional crystals database, as copied in the data set Massive Atomic Diversity", "slab": {"atoms": 42, "thickness_A": 15.4, "surface_cell": {"a": 3.63, "b": 8.9, "gamma": 90.0}}}, "values": {"mean_surface_energy_J_per_m2": 1.85, "work_function_eV": [4.69, 3.77], "mean_tensile_surface_stress_averaged_over_directions_N_per_m": 1.2, "outer_atoms_move_out_from_slab_middle_A": [{"Co": -0.27, "P": 0.0}, {"Co": -0.16}], "moment_within_spheres_of_topmost_atoms_μB": [{"Co": 1.54}, {"Co": 1.2}], "their_moment_within_spheres_in_the_crystal_μB": [{"Co": 1.44}, {"Co": 0.61}]}, "ground_state": {"method": "r²SCAN", "program": "dft", "energy_above_hull_meV_per_atom": 0, "magnetic_order": "ferromagnetic"}, "run_times": {"this_property": ["The learned potential PET-OMat, first guess at the structure, which DFT may not use (21 atoms): 8 s on 4 vCPUs (AMD EPYC).", "The learned potential PET-OMat, screening and relaxations of candidate slabs, 5 runs: from 43 s (at most 96 atoms, 1 face) to 2.5 min (at most 96 atoms, 8 faces) on 16 vCPUs, summing to 8.8 min.", "r²SCAN relaxation in a fixed cell, 4 runs (spin-polarised, cell with vacuum): from 3.7 min (42 atoms, 50 k-points, 6 steps) to 7.0 min (63 atoms, 30 k-points, 6 steps) on 16 vCPUs (AMD EPYC), summing to 21 min.", "r²SCAN single point, 7 runs (spin-polarised): from 59 s (21 atoms, 882 k-points) to 8.1 min (63 atoms, 60 k-points, cell with vacuum) on 16 vCPUs (AMD EPYC), summing to 29 min.", "Together these used 16 vCPU-hours.", "These runs were for 4 cuts of its faces together."]}}